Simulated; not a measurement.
{"formula": "Zn3BeTe4", "space_group": "P-43m", "property": "Seebeck coefficient against doping and temperature", "of": {"carriers": "electrons"}, "method": {"name": "Boltzmann equation at a constant relaxation time, on r²SCAN's bands with spin–orbit coupling and without rVV10", "program": "The DFT code and BoltzTraP2 26.3.1"}, "notes": ["BoltzTraP2 interpolated the bands from 124 k-points that symmetry leaves distinct, and misses further points near the edges by about 2 meV.", "Each mass is that of one parabolic band with as many electrons and the same conductivity or Seebeck coefficient.", "While one sign of carrier conducts, the coefficient depends on how the relaxation time changes with energy, and not on its length. The second set of values has scattering in proportion to the density of states, which in doped crystals missed measurements by more, nearly always falling short, and sometimes had the wrong sign.", "Doping only moves the Fermi level in the static crystal's bands, which is crude at 10²¹ per cm³. Phonon drag and polarons are left out, and whether the crystal can be so doped or so heated isn't calculated.", "The remaining notes are on the crystal's structure and ground state.", "The gap in r²SCAN+rVV10 is typically 20 to 30% too narrow, by our tests.", "With spin–orbit coupling a gap in r²SCAN+rVV10 is usually too narrow, so it needn't be nearer the real one than the gap without."], "caution": "Some of these results are doubtful; see the notes after them.", "values": {"net_doping_per_cm3": [1e+18, 1e+19, 1e+20, 1e+21], "seebeck_coefficient_microvolt_per_K": {"300 K": [-469, -279, -127, -47], "600 K": [-595, -398, -217, -94], "900 K": [-671, -473, -284, -134]}, "seebeck_coefficient_with_scattering_by_density_of_states_microvolt_per_K": {"300 K": [-371, -185, -62, -14], "600 K": [-493, -299, -130, -37], "900 K": [-568, -371, -187, -62]}, "conductivity_over_relaxation_time_1e18_per_ohm_m_s": {"300 K": [0.091, 0.9, 8.2, 63], "600 K": [0.079, 0.79, 7.5, 62], "900 K": [0.071, 0.71, 6.9, 60]}, "fermi_level_above_the_conduction_band_bottom_eV": {"300 K": [-0.07, 0.0, 0.09, 0.29], "600 K": [-0.21, -0.09, 0.05, 0.27], "900 K": [-0.38, -0.2, -0.01, 0.25]}, "conductivity_mass_in_electron_masses": {"300 K": [0.31, 0.31, 0.34, 0.45], "600 K": [0.36, 0.36, 0.38, 0.46], "900 K": [0.4, 0.4, 0.41, 0.47]}, "seebeck_mass_in_electron_masses": {"300 K": [0.83, 0.86, 1.0, 1.6], "600 K": [1.1, 1.1, 1.2, 1.7], "900 K": [1.3, 1.3, 1.4, 1.7]}, "highest_power_factor_over_relaxation_time_1e10_W_per_m_K2_s": {"300 K": 14, "600 K": 54, "900 K": 110}, "doping_at_that_power_factor_per_cm3": {"300 K": 1e+21, "600 K": 1e+21, "900 K": 1e+21}, "seebeck_coefficient_at_that_power_factor_microvolt_per_K": {"300 K": -47, "600 K": -94, "900 K": -134}, "with_a_coefficient_of_at_least_100_microvolt_per_K": {"highest_power_factor_over_relaxation_time_1e10_W_per_m_K2_s": {"300 K": 14, "600 K": 53}, "doping_at_that_power_factor_per_cm3": {"300 K": 2e+20, "600 K": 8e+20}, "seebeck_coefficient_at_that_power_factor_microvolt_per_K": {"300 K": -101, "600 K": -100}}, "gap_of_these_bands_eV": 2.04}, "structure": {"cell": {"a": 5.972}, "sites": [["Zn", "3c", 0, 0.5, 0.5], ["Be", "1a", 0, 0, 0], ["Te", "4e", 0.2393, 0.2393, 0.2393]], "relaxed_in": "r²SCAN+rVV10", "starting_structure": "a calculated one, made by putting other elements into a structure from the Materials Project or the Crystallography Open Database and relaxing it with the learned potential PET-OMat"}, "ground_state": {"method": "r²SCAN+rVV10", "program": "dft", "energy_above_hull_meV_per_atom": 12, "magnetic_order": "none"}, "notes_on_the_results": {"notes": ["The bands have a gap of 2.04 eV, against a gap of 2.31 eV without spin–orbit coupling.", "Within 0.3 eV of their bottom, the conduction bands have minima at R (one valley, shared by 3 bands), at Γ (one valley, shared by 2 bands, 0.04 eV higher), at Γ (one valley, 0.08 eV higher) and at Γ (one valley, shared by 2 bands, 0.30 eV higher). Valleys with a barrier of under 15 meV between them count as one.", "The highest power factor is sought among the dopings of 10¹⁷ to 10²¹ per cm³ that give the coefficient the carriers' own sign, and leave the Fermi level within 0.5 eV of the gap. At 300, 600 and 900 K it is still rising at one of those limits. At 300 and 600 K its coefficient is under 100 μV/K in size, so the carriers' own conduction of heat would leave a poor thermoelectric."], "on_the_method": {"known_error": "In our only tests with gaps over 1 eV in r²SCAN, on three oxides and TiCoSb, whose gaps reach 2.2 eV, it fell short of all 14 measured coefficients, typically by a third."}}, "run_times": {"this_property": ["r²SCAN single point, 2 runs (8 atoms): 6 s (54 k-points) and 8 s (256 k-points) on 4 vCPUs (AMD EPYC).", "r²SCAN single point with band energies, 2 runs (8 atoms, 54 k-points): 5 s (bands at 4 k-points) and 8 s (bands at 19 k-points) on 4 vCPUs (AMD EPYC).", "r²SCAN+SOC single point with band energies, 3 runs (8 atoms, 54 k-points): from 14 s (bands at 19 k-points) to 24 s (bands at 54 k-points) on 16 vCPUs (AMD EPYC), summing to 61 s.", "r²SCAN+SOC single point with band energies (8 atoms, 54 k-points, bands at 9 k-points): 24 s on 4 vCPUs (AMD EPYC).", "BoltzTraP2, band interpolation and Boltzmann transport (8 atoms, 22 bands, 124 irreducible k-points): 10 s on 4 vCPUs (AMD EPYC).", "BoltzTraP2, band interpolation and search for valleys (8 atoms, 22 bands, 124 irreducible k-points): 9 s on 4 vCPUs (AMD EPYC).", "Together these used 21 vCPU-minutes."]}}